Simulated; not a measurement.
{"formula": "CuInSn", "space_group": "C2/m", "property": "band gap", "method": {"name": "HSE06, without phonons or spin–orbit coupling", "program": "dft", "known_error": "In our tests HSE06 closed several narrow gaps, of up to 0.3 eV, and an optical one of 0.75 eV. A zero can also be false where the real crystal has a lower symmetry."}, "notes": ["The remaining notes are on the crystal's structure and ground state.", "r²SCAN puts grey tin, the reference for Sn, about 0.1 eV per atom too far below white tin, the metal (against the real difference in Mehl et al., arXiv:2010.07168). So a metal's formation energy can be about 0.1 eV too high for each Sn atom, as our fit to measured intermetallics also finds, with a wide scatter. That changes its energy above the hull only where elemental Sn is a competing phase."], "caution": "The crystal's structure or ground state is in some doubt; see the notes after the results.", "structure": {"cell": {"a": 12.435, "b": 4.126, "c": 5.101, "beta": 104.15}, "sites": [["Cu", "4i", 0.2278, 0, 0.3516], ["In", "4i", 0.4314, 0, 0.7143], ["Sn", "4i", 0.1544, 0, 0.8187]], "relaxed_in": "r²SCAN", "starting_structure": "a calculated one from the Alexandria database"}, "values": {"band_gap_eV": 0.0, "band_gap_with_spin_orbit_eV": null}, "ground_state": {"method": "r²SCAN", "program": "dft", "energy_above_hull_meV_per_atom": 87, "band_gap_eV": 0.0, "band_gap_with_spin_orbit_eV": 0.0, "magnetic_order": "none"}, "notes_on_the_results": {"notes": ["HSE06 with spin–orbit coupling wasn't run, since so plain a metal would have no gap with it either.", "The remaining notes are on the crystal's structure and ground state.", "Another structure of this formula, one from Alexandria in space group F-43m, lies 61 meV per atom below the crystal."]}, "run_times": {"this_property": ["HSE06 single point with band energies (6 atoms, 128 k-points, bands at 7 k-points): 35 s on 16 vCPUs (Intel Xeon)."]}}